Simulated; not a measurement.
{"formula": "Ga2TeSeS", "space_group": "Cc", "property": "relaxed structure and formation energy", "method": {"name": "r²SCAN+rVV10", "program": "dft"}, "notes": ["A learned potential took the relaxation's first steps, and DFT finished it. No distortion of lower symmetry was looked for, except any that an order of spins or orbitals brings, so the crystal may be unstable against one.", "The values with spin–orbit coupling rest on a further run, with no atom moved. All the others leave it out.", "The hull is built from a list of measured and predicted phases of these elements, in the same method. Most of those were relaxed by a learned potential and then loosely by DFT, which in a few left the potential's cell as it was.", "A label such as Ga1 counts that element's sites, in the structure's order.", "Our list of phases has no other structure of this formula, so none was compared.", "Without spin–orbit coupling, a narrow gap in r²SCAN+rVV10 of a compound of Sb, Te, Hg or Tl can be too wide as well as too narrow."], "values": {"formation_energy_eV_per_atom": -0.582, "energy_above_hull_meV_per_atom": 62, "cohesive_energy_eV_per_atom": 3.45, "band_gap_eV": 0.73, "gap_is_direct": false, "least_direct_gap_eV": 0.75, "density_g_per_cm3": 4.97, "volume_Å3_per_atom": 25.26, "magnetic_order": "none", "formation_energy_with_spin_orbit_eV_per_atom": -0.58, "band_gap_with_spin_orbit_eV": 0.7, "least_direct_gap_with_spin_orbit_eV": 0.73, "dimensions_of_bonding": 3, "is_polar": true, "nearest_neighbours_Å": {"Ga–S": 2.35, "Ga–Se": 2.44, "Ga–Te": 2.52}, "neighbours": {"Ga1": "1 S at 2.37 Å, 2 Se at 2.44 and 2.46 Å and 1 Te at 2.54 Å [GaSSe₂Te tetrahedron, angles 102 to 118°]", "Ga2": "2 S at 2.35 and 2.36 Å, 1 Se at 2.47 Å and 1 Te at 2.52 Å [GaS₂SeTe tetrahedron, angles 106 to 115°]", "Te": "2 Ga at 2.52 and 2.54 Å (102° apart)", "Se": "3 Ga (1 at 2.44, 1 at 2.46 and 1 at 2.47 Å)", "S": "3 Ga (1 at 2.35, 1 at 2.36 and 1 at 2.37 Å)"}, "shortest_distances_of_other_pairs_Å": {"Ga–Ga": 3.79}, "lowest_mixture_of_other_formulas": [{"formula": "Ga2TeS2", "space_group": "I4_1md", "share_of_atoms": 0.5, "formation_energy_eV_per_atom": -0.69, "structure_is_from": "the Materials Project"}, {"formula": "Ga2TeSe2", "space_group": "I4_1md", "share_of_atoms": 0.5, "formation_energy_eV_per_atom": -0.6, "structure_is_from": "the Materials Project"}], "energy_above_that_mixture_meV_per_atom": 62}, "structure": {"cell": {"a": 11.763, "b": 6.815, "c": 7.263, "beta": 119.81}, "sites": [["Ga", "4a", 0, 0.0786, 0], ["Ga", "4a", 0.1585, 0.4209, 0.4752], ["Te", "4a", 0.2207, 0.0904, 0.6556], ["Se", "4a", 0.366, 0.3959, 0.1117], ["S", "4a", 0.0358, 0.4128, 0.103]], "relaxed_in": "r²SCAN+rVV10", "before_relaxation": {"source": "a calculated one from the Open Quantum Materials Database", "space_group": "Cc", "cell": {"a": 11.912, "b": 6.878, "c": 7.335, "beta": 119.83}, "sites": [["Ga", "4a", 0, 0.0804, 0], ["Ga", "4a", 0.1595, 0.4205, 0.4784], ["Te", "4a", 0.2214, 0.087, 0.6537], ["Se", "4a", 0.3656, 0.3928, 0.1092], ["S", "4a", 0.0354, 0.415, 0.1045]]}}, "notes_on_the_results": {"notes": ["Through its 1 Te, 2 Se and 1 S, Ga1 shares corners with 7 Ga (Ga–Se/S/Te–Ga 101 to 113°). Through its 1 Te, 1 Se and 2 S, Ga2 shares corners with 7 Ga (Ga–S/Te/Se–Ga 102 to 113°).", "The formation energy is relative to α-Ga, trigonal Te, trigonal Se and orthorhombic S₈.", "No moments survive from a start with parallel spins.", "The band gap is indirect, from a point near k = (0, 0.19, 0) to Γ. At their nearest, the two edges' k-points lie 0.17 Å⁻¹ apart. The least direct gap lies at Γ. Here k is in the reciprocal axes of the conventional cell."], "on_the_method": {"known_error": "On compounds with a large volume per atom in our tests, it missed measured formation enthalpies by 0.06 eV per atom and volumes by 1.7% on average. Its competing phases and elements may have used any of our builds. Put on one zero, their energies agreed within 0.13 meV per atom in nine of ten, but about one magnetic run in fifty ended in another state."}}, "run_times": {"relaxation_and_ground_state": ["The learned potential PET-MAD, first guess at the structure, which DFT may not use (10 atoms): 9 s on 4 vCPUs (AMD EPYC).", "r²SCAN+rVV10 single point, 2 runs (10 atoms): 19 s (48 k-points) and 46 s (36 k-points, spin-polarised) on 4 vCPUs (Intel Xeon).", "r²SCAN+rVV10 single point (10 atoms, 160 k-points): 22 s on 16 vCPUs (Intel Xeon).", "r²SCAN+rVV10 relaxation (10 atoms, 72 k-points, 7 steps): 15 s on 16 vCPUs (Intel Xeon).", "r²SCAN+rVV10 single point with band energies (10 atoms, 96 k-points, bands at 149 k-points): 30 s on 16 vCPUs (Intel Xeon).", "r²SCAN+rVV10 single point with band energies (10 atoms, 96 k-points, bands at 14 k-points): 28 s on 4 vCPUs (Intel Xeon).", "r²SCAN+rVV10+SOC single point with band energies (10 atoms, 48 k-points, bands at 13 k-points): 22 s on 16 vCPUs (Intel Xeon).", "Together these used 31 vCPU-minutes."]}}